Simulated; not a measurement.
{"formula": "K3TeO4F", "space_group": "P-43m", "property": "refractive index and optical absorption", "method": {"name": "r²SCAN by independent particles, moved to HSE06's gap, without excitons, local fields, phonons or spin–orbit coupling", "program": "dft", "known_error": "In our tests on 54 crystals with direct gaps over 1.2 eV, it missed the refractive index measured below the gap by 3% on average, while Abbe numbers were about a quarter too high, and absorption near the edge was often only half the measured."}, "notes": ["The remaining notes are on the crystal's structure and ground state.", "The gap in r²SCAN is typically 20 to 30% too narrow, by our tests."], "structure": {"cell": {"a": 5.662}, "sites": [["K", "3c", 0, 0.5, 0.5], ["Te", "1a", 0, 0, 0], ["O", "4e", 0.1856, 0.1856, 0.1856], ["F", "1b", 0.5, 0.5, 0.5]], "relaxed_in": "r²SCAN", "starting_structure": "a calculated one, made by putting other elements into a structure from the Materials Project or the Crystallography Open Database and relaxing it with the learned potential PET-OMat"}, "values": {"refractive_index_at_long_wavelengths": 1.55, "electronic_permittivity": 2.42, "refractive_index_at_589_nm": 1.57, "abbe_number": 41, "onset_of_direct_absorption_at_1_per_μm_eV": 5.1, "onset_above_band_gap_eV": 0.02, "onset_of_direct_absorption_at_10_per_μm_eV": 5.76, "direct_absorption_at_589_nm_per_μm": 0, "efficiency_of_an_ideal_solar_cell_0.5_μm_thick_by_direct_absorption_percent": 0.0}, "ground_state": {"method": "r²SCAN", "program": "dft", "energy_above_hull_meV_per_atom": 49, "magnetic_order": "none"}, "notes_on_the_results": {"notes": ["Every transition is moved up by 1.39 eV, which makes the least direct gap 5.08 eV, as in HSE06. That is also its band gap.", "The transition across r²SCAN's least direct gap, at Γ, is allowed: its Kane energy 2|p|²/m is 1.05 eV, as a mean over polarisations. That is summed over the 3 transitions within about 0.03 eV of the lowest.", "Up to 12 eV, the mean ε₂, smoothed by 0.1 eV, has peaks of 2.6 at 6.7 eV, 3.5 at 9.2 eV, 1.5 at 10.1 eV and 2.6 at 11.6 eV.", "The onsets share the error of HSE06's gap. In our tests on crystals other than halides to which it gave 4 to 6 eV, HSE06 missed 14 measured band gaps by 0.4 eV on average, nearly always too narrow, and 28 edges of absorption by as much, either way."]}, "run_times": {"this_property": ["HSE06 single point (9 atoms, 32 k-points): 9 s on 16 vCPUs (Intel Xeon).", "r²SCAN single point with independent-particle optics (9 atoms, 5×5×5 k-mesh, 73 bands, k·p interpolation between the k-points): 20 s on 4 vCPUs (Intel Xeon).", "r²SCAN single point with independent-particle optics (9 atoms, 5×5×5 k-mesh, 1 k-point for the optics, 19 empty bands): 9 s on 4 vCPUs (Intel Xeon).", "Together these used 4.3 vCPU-minutes."]}}